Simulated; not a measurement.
{"series": "Single impacts of Ar at 50 eV on amorphous Si₃N₄, at 75° from the normal, aimed at point 1 of an evenly scattered sequence", "what_changes": "the surface's ending or coverage, and with it the atoms at the aim", "about": "These values are gathered from the members' own records, and the series may have further members that aren't given here. A pair of members is compared in the methods that have both. The methods disagree on it if two put it in opposite orders, each by more than any stated margin, and it's otherwise too close to tell if one is within that margin. Signs are counted likewise. A percentage is null where the mean size is within the margin. Agreement between methods doesn't show that they're right.", "quantities": [{"quantity": "the share of its energy that the projectile takes away, in %", "methods_and_checks": ["Each value is from one trajectory of a neutral atom into a slab at rest, by Born–Oppenheimer dynamics in VASP in the functional that is named. It hasn't been checked against measurements. The periodic cells are small, which can change what leaves and the damage. Such cells were tested against much larger ones with Ar, on a learned potential. Where either cell lost an atom off its top, both lost as many in about 70%. The counts of broken bonds differed by 28% of their mean. Bonds are judged by distance."], "members": [{"member": "a rearranged form of amorphous Si₃N₄ with F and NH", "note": "In r²SCAN: The Ar is reflected, and keeps 40.84 eV (81.7% of its energy). Nothing else leaves within 256 fs. No bond is left broken or new.", "r²SCAN": 81.7}, {"member": "a rearranged form of amorphous Si₃N₄ with NH₂ and NH", "note": "In r²SCAN: The Ar is reflected, and keeps 7.25 eV (14.5% of its energy). Knocked off the top: NH₂ and NH₂. Once relaxed, atoms of the slab that have moved by over 1 Å: 2 H (the deepest began 1.4 Å beneath the host's top), of which 2 took a like atom's place (2 with no change of bonds, as when a group turns). The furthest move is 1.71 Å. Bonds between its remaining atoms that are broken: none. New ones: none. Its own record lists a doubt.", "r²SCAN": 14.5}]}, {"quantity": "the projectile's greatest depth beneath the top layer of Si atoms, in Å", "methods_and_checks": ["Each value is from one trajectory of a neutral atom into a slab at rest, by Born–Oppenheimer dynamics in VASP in the functional that is named. It hasn't been checked against measurements. That layer's height is the one above which the slab at rest has about one such atom per 30 Å²."], "members": [{"member": "a rearranged form of amorphous Si₃N₄ with F and NH", "note": "Its highest Si, which is bonded to 3 N and 1 F, lies 0.5 Å above that layer, and its highest atom of any kind 2.0 Å.", "r²SCAN": -2.15}, {"member": "a rearranged form of amorphous Si₃N₄ with NH₂ and NH", "note": "Its highest Si, which is bonded to 4 N, lies 1.3 Å above that layer, and its highest atom of any kind 3.6 Å. Its own record lists a doubt.", "r²SCAN": -2.35}]}, {"quantity": "the greatest kinetic energy of any of the slab's atoms, in eV", "methods_and_checks": ["Each value is from one trajectory of a neutral atom into a slab at rest, by Born–Oppenheimer dynamics in VASP in the functional that is named. It hasn't been checked against measurements."], "members": [{"member": "a rearranged form of amorphous Si₃N₄ with F and NH", "r²SCAN": 3.93}, {"member": "a rearranged form of amorphous Si₃N₄ with NH₂ and NH", "note": "Its own record lists a doubt.", "r²SCAN": 17.21}]}, {"quantity": "the potential energy at the step with the greatest force on the projectile, in eV", "methods_and_checks": ["Single points in VASP on structures from one r²SCAN trajectory for each member, counted from the slab at rest and the projectile far away. All the methods share those structures, and what an impact leaves is partly chance, so their agreement doesn't make a jump between members a trend. No such energy has been checked against a measurement."], "members": [{"member": "a rearranged form of amorphous Si₃N₄ with F and NH", "r²SCAN": 7.21, "r²SCAN+rVV10": 7.07, "PBEsol": 6.8, "RPBE": 7.74}, {"member": "a rearranged form of amorphous Si₃N₄ with NH₂ and NH", "note": "Its own record lists a doubt.", "r²SCAN": 14.34, "r²SCAN+rVV10": 14.16, "PBEsol": 13.4, "RPBE": 14.68}], "agreement": {"margin": 0.2, "all methods": {"on_each_member's_sign": {"agree": 2, "disagree": 0}, "on_each_pair's_order": {"agree": 1, "disagree": 0}}, "r²SCAN+rVV10 against r²SCAN": {"on_each_member's_sign": {"agree": 2, "disagree": 0}, "on_each_pair's_order": {"agree": 1, "disagree": 0}, "mean_difference": -0.16, "mean_absolute_difference_as_percent_of_the_mean_size": 1.5, "mean_absolute_difference_in_changes_between_members_as_percent_of_their_mean_size": 0.6}, "PBEsol against r²SCAN": {"on_each_member's_sign": {"agree": 2, "disagree": 0}, "on_each_pair's_order": {"agree": 1, "disagree": 0}, "mean_difference": -0.675, "mean_absolute_difference_as_percent_of_the_mean_size": 6.3, "mean_absolute_difference_in_changes_between_members_as_percent_of_their_mean_size": 7.4}, "RPBE against r²SCAN": {"on_each_member's_sign": {"agree": 2, "disagree": 0}, "on_each_pair's_order": {"agree": 1, "disagree": 0}, "mean_difference": 0.435, "mean_absolute_difference_as_percent_of_the_mean_size": 4.0, "mean_absolute_difference_in_changes_between_members_as_percent_of_their_mean_size": 2.7}}}]}